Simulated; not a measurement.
{"formula": "Y3RhO6", "space_group": "R-3", "property": "spin–orbit splittings at the band edges", "method": {"name": "r²SCAN with spin–orbit coupling", "program": "dft", "known_error": "In our tests on 11 semiconductors with no atom heavier than tellurium, r²SCAN's split-off energies were typically 5% under the measured ones (in Carrier and Wei, arXiv:cond-mat/0403409), while its gaps are usually too narrow, and its spin splittings have had only one test against measurement (Sakano et al., arXiv:1205.3005)."}, "notes": ["The bands, and so the gap, were made self-consistent with spin–orbit coupling, with no atom moved.", "The crystal has an inversion, which with time reversal keeps every level twofold, so no band's spins are split.", "Coordinates of k are in the reciprocal axes of the conventional cell.", "The remaining notes are on the crystal's structure and ground state.", "In our tests on compounds of Rh, Ir, Pd, Pt or Au with oxygen or a halogen, the gap in r²SCAN was typically 30 to 50% narrower than HSE06's, which may itself be too wide."], "structure": {"cell": {"a": 9.46, "c": 10.572}, "sites": [["Y", "18f", 0.0439, 0.2668, 0.1982], ["Rh", "3a", 0, 0, 0], ["Rh", "3b", 0, 0, 0.5], ["O", "18f", 0.0291, 0.1885, 0.885], ["O", "18f", 0.0296, 0.207, 0.4025]], "relaxed_in": "r²SCAN", "starting_structure": "a calculated one from the Alexandria database"}, "values": {"r²SCAN_gap_without_the_coupling_eV": 2.29, "r²SCAN_gap_with_the_coupling_eV": 2.26, "valence_top_at": "zone-boundary point k = (0.5, 0.5, 0)", "conduction_bottom_at": "zone-boundary point k = (0.5, 0.5, 0)", "valence_spin_splitting_meV": 0, "valence_spin_splitting_coefficient_α_eV_Å": 0, "conduction_spin_splitting_meV": 0, "conduction_spin_splitting_coefficient_α_eV_Å": 0}, "ground_state": {"method": "r²SCAN", "program": "dft", "energy_above_hull_meV_per_atom": 32, "magnetic_order": "none"}, "notes_on_the_results": {"notes": ["Without the coupling, neither edge is a threefold level that lies clear of the other bands, so no split-off energy is given."]}, "run_times": {"this_property": ["r²SCAN+SOC single point with band energies (20 atoms, 54 k-points, with a search for the band edges over many further k-points): 13 s on 16 vCPUs (AMD EPYC)."]}}